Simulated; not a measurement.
{"formula": "NiPtSnO6", "space_group": "P4_2nm", "property": "band gap", "method": {"name": "HSE06, without phonons or spin–orbit coupling", "program": "dft", "known_error": "In our tests on 44 magnetic insulators of 3d metals, HSE06 missed the measured gap, mostly an edge of absorption, by 0.7 eV on average, and was usually too wide."}, "notes": ["Those differ slightly, which adds to the error of any difference between the runs, and can by itself fail a check.", "Whether the gap is direct is judged in the zone of the magnetic cell, which is twice as large as the crystal's primitive cell and folds its bands.", "HSE06 with spin–orbit coupling isn't set up here for magnets.", "Spin–orbit coupling, which is left out, may change this gap.", "The remaining notes are on the crystal's structure and ground state.", "The magnetic orders were compared without spin–orbit coupling, which is strong on Pt, and can change which is lowest.", "r²SCAN+U can choose the wrong magnetic order, or give one to a crystal that really has none."], "caution": "Some of these results are doubtful; see the notes after them.", "values": {"band_gap_eV": 0.52, "gap_type": "indirect", "least_direct_gap_eV": 0.58, "band_gap_with_spin_orbit_eV": null, "sizes_of_the_largest_moments_within_atomic_spheres_μB": {"Ni": 1.73, "Pt": 0.55, "O": 0.21}}, "structure": {"cell": {"a": 4.595, "c": 9.411}, "sites": [["Ni", "2a", 0, 0, 0], ["Pt", "2a", 0, 0, 0.335], ["Sn", "2a", 0, 0, 0.668], ["O", "4c", 0.1875, 0.1875, 0.1702], ["O", "4c", 0.1945, 0.1945, 0.4943], ["O", "4c", 0.204, 0.204, 0.8357]], "relaxed_in": "r²SCAN+U (U = 2.4 eV on Ni)", "starting_structure": "a calculated one from the Alexandria database"}, "ground_state": {"method": "r²SCAN+U", "program": "dft", "energy_above_hull_meV_per_atom": 89, "band_gap_eV": 0.0, "band_gap_with_spin_orbit_eV": 0.0, "magnetic_order": "antiferromagnetic"}, "notes_on_the_results": {"notes": ["HSE06 can hold up moments and open a false gap in a compound of a 4d or 5d metal that is really a metal, as many ruthenates and molybdates are.", "The structure was relaxed as a metal's, since r²SCAN+U leaves it no gap.", "The remaining notes are on the crystal's structure and ground state.", "The crystal comes out as a metal with its U, which suits insulators: a U favours moments, and an order of charges or orbitals that would open a gap can be missed."]}, "run_times": {"this_property": ["HSE06 single point with band energies, 4 runs (36 atoms, 75 k-points, spin-polarised): from 3.8 min (bands at 7 k-points) to 5.2 min (bands at 11 k-points) on 32 vCPUs (AMD EPYC), summing to 18 min.", "PBEsol+U single point, 4 runs (36 atoms, 9 k-points, spin-polarised): 17 to 28 s each on 4 vCPUs (AMD EPYC), summing to 97 s.", "PBEsol+U search for the lowest filling of the orbitals (36 atoms, 9 k-points, spin-polarised, light settings): 50 s on 4 vCPUs (AMD EPYC).", "HSE06 single point with band energies (36 atoms, 75 k-points, bands at 7 k-points, spin-polarised): 15 min on 32 vCPUs (AMD EPYC).", "Together these used 17 vCPU-hours."]}}